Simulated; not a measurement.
{"formula": "InGa9Sn2", "space_group": "P4/mmm", "property": "plasma frequency and Fermi velocity", "method": {"name": "r²SCAN", "program": "The DFT code and BoltzTraP2 26.3.1", "known_error": "In our tests on 28 metals, its plasma frequencies missed the measured ones by 13% in the median and were mostly too high, most of all in the magnets Fe and FeSn, at 1.7 and 2.6 times the measured."}, "notes": ["BoltzTraP2 interpolated the bands from 10008 irreducible k-points. The sums over the Fermi surface are at 300 K, without spin–orbit coupling. The plasma frequency is Drude's, unscreened. All electrons are taken to have one mean free path λ, which isn't calculated. Correlations that make electrons heavier are left out.", "The remaining notes are on the crystal's structure and ground state.", "r²SCAN puts grey tin, the reference for Sn, about 0.1 eV per atom too far below white tin, the metal (against the real difference in Mehl et al., arXiv:2010.07168). So a metal's formation energy can be about 0.1 eV too high for each Sn atom, as our fit to measured intermetallics also finds, with a wide scatter. That changes its energy above the hull only where elemental Sn is a competing phase."], "caution": "The crystal's structure or ground state is in some doubt; see the notes after the results.", "values": {"plasma_frequency_eV": 8.55, "rms_fermi_velocity_1e5_m_per_s": 12.4, "resistivity_times_mean_free_path_1e-16_ohm_m2": 8.74, "lowest_plasma_frequency_eV": 6.33, "highest_plasma_frequency_eV": 9.47, "resistivity_times_mean_free_path_along_best_axis_1e-16_ohm_m2": 7.26, "resistivity_times_mean_free_path_along_worst_axis_1e-16_ohm_m2": 14.8}, "structure": {"cell": {"a": 3.954, "c": 15.77}, "sites": [["In", "1a", 0, 0, 0], ["Ga", "1c", 0.5, 0.5, 0], ["Ga", "2e", 0, 0.5, 0.5], ["Ga", "2h", 0.5, 0.5, 0.2849], ["Ga", "4i", 0, 0.5, 0.155], ["Sn", "2g", 0, 0, 0.3541]], "relaxed_in": "r²SCAN", "starting_structure": "a calculated one from the Alexandria database"}, "ground_state": {"method": "r²SCAN", "program": "dft", "energy_above_hull_meV_per_atom": 158, "magnetic_order": "none"}, "notes_on_the_results": {"notes": ["The plasma frequency is 9.47 eV in the ab plane and 6.33 along c, with a root mean square of 8.55. On their own k-mesh, these sums have 0.38 states per eV and atom at the Fermi level.", "The resistivity times λ is 7.26 × 10⁻¹⁶ Ω m² in the ab plane and 14.8 along c, with a harmonic mean of 8.74.", "The remaining notes are on the crystal's structure and ground state.", "The crystal's relaxation moved far from the starting structure."]}, "run_times": {"this_property": ["r²SCAN single point with band energies (12 atoms, 196 k-points, bands at 44 k-points): 21 s on 4 vCPUs (Intel Xeon).", "r²SCAN single point with band energies, 19 runs (12 atoms, 196 k-points): from 9 s (bands at 98 k-points) to 53 s (bands at 1,668 k-points) on 16 vCPUs, summing to 9.8 min.", "BoltzTraP2, band interpolation and Boltzmann transport, 5 runs (12 atoms, 12 bands): from 18 s (225 irreducible k-points) to 27 s (1,356 irreducible k-points) on 4 vCPUs (Intel Xeon), summing to 1.9 min.", "BoltzTraP2, band interpolation and Boltzmann transport, 2 runs (12 atoms, 12 bands): 76 s (3,750 irreducible k-points) and 9.1 min (10,008 irreducible k-points) on 32 vCPUs.", "Together these used 8.3 vCPU-hours."]}}